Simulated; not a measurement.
{"material": "amorphous Sc₀.₈Ta₀.₂O₁.₇ on Ge", "family": "amorphous insulators on silicon, germanium and other cubic channels", "design": {"channel": "Ge", "host": "Sc", "guest": "Ta", "share": 0.2, "nitrogen": 0}, "what": "one cell of amorphous Sc₀.₈Ta₀.₂O₁.₇", "formula": "Sc32Ta8O68", "method": "Quenched from the melt with the learned potential PET-MAD, which also gave the vibrations, and relaxed with its cell in r²SCAN (our DFT code). The gap with vibrations is from one snapshot, so its difference from the gap at rest is noisy. A gap is at Γ. It passes over one filled level for every 20 anions, and up to as many empty ones that are spread over fewer than ten atoms. Our DFT code is version 0.2.0, and VASP is version 6.6.1, in our patched build r10. PET-MAD gives forces in two ways, as the gradient of its energy and by a quicker direct prediction, which needn't agree with it. This cell was quenched with the gradient, and the glasses in the method's own check against measurements with the direct forces. The optical permittivity is from r²SCAN in VASP.", "check_against_measurements": {"summary": "This method failed its check, against internal photoemission from one group on 12 channels and photoemission from seven groups on silicon. Between channels, a change in the insulator's conduction edge over the channel's valence edge was 0.68 eV off (root mean square), where 0.5 was allowed and predicting no change gives 0.70. A change of insulator was 0.69 eV off for electrons, against 0.64, and 0.87 for holes, against 0.92. Without silica, both were about twice as far off as predicting no change. Against internal photoemission, the conduction edges of insulators other than silica lay 0.5 eV too low on silicon, on average, and 0.5 eV too high on germanium. Barriers for holes were 0.7 eV too high on average, and Al₂O₃'s and HfO₂'s on silicon 0.9 to 2.3 eV too high. Nine of the alloy channels weren't compared, SiGe among them. The channel's gap, which the barrier for electrons subtracts, is unchecked, as are the density, the permittivity and the bonds.", "properties": {}}, "caveats": ["By our own rule, a cell is partly crystallised if its cations' strongest Bragg peak is over half a perfect crystal's. Glassy ones have 0.15 to 0.4 of it, and some lie between.", "The hybrid's gaps of these glasses can miss those of real films by about 2 eV either way. Silica's is 9.9 eV against a measured 8.9 (Afanas'ev and Stesmans, 2000)."], "quench_ps": 15.0, "partly_crystallised": false, "density_g_cm3": 4.776, "optical_permittivity_zz": 4.195, "gap_ev": {"r2scan": 4.311, "hse06": 5.44, "dielectric_dependent_pbe0": 6.101, "dielectric_dependent_pbe0_with_vibrations": 5.844}, "cations": {"Sc": {"anions_around": 5.781, "median_bond_angstrom": 2.095}, "Ta": {"anions_around": 5.875, "median_bond_angstrom": 1.982}}, "largest_force_left_ev_angstrom": 0.028, "structure_from_learned_potential": {"lattice_angstrom": [[11.145, 0.0, 0.0], [0.0, 11.145, 0.0], [0.0, 0.0, 11.145]], "sites_fractional": [["Sc", 0.6229, 0.603, 0.1682], ["O", 0.4352, 0.7017, 0.8407], ["O", 0.3766, 0.253, 0.9769], ["Sc", 0.6502, 0.1009, 0.7022], ["Ta", 0.3767, 0.5164, 0.3801], ["O", 0.4595, 0.5705, 0.0512], ["O", 0.5471, 0.769, 0.117], ["Ta", 0.3563, 0.744, 0.6733], ["O", 0.6314, 0.982, 0.2539], ["O", 0.2002, 0.159, 0.2618], ["O", 0.5909, 0.965, 0.9949], ["O", 0.8053, 0.4558, 0.6632], ["O", 0.5055, 0.6076, 0.3136], ["O", 0.7546, 0.0906, 0.5468], ["Sc", 0.8422, 0.5918, 0.9019], ["Sc", 0.9525, 0.8228, 0.7612], ["Ta", 0.9108, 0.7255, 0.3201], ["O", 0.6088, 0.194, 0.0776], ["Sc", 0.3794, 0.7255, 0.0138], ["Sc", 0.1257, 0.6062, 0.8505], ["O", 0.3141, 0.3305, 0.7455], ["Sc", 0.1921, 0.9572, 0.8638], ["Sc", 0.8434, 0.2325, 0.4702], ["Ta", 0.4903, 0.9005, 0.2031], ["O", 0.7166, 0.1811, 0.3333], ["O", 0.9464, 0.2492, 0.6195], ["O", 0.6346, 0.4177, 0.1867], ["Sc", 0.1347, 0.5427, 0.1212], ["O", 0.5295, 0.4876, 0.7172], ["O", 0.7739, 0.1053, 0.8742], ["O", 0.7007, 0.6586, 0.799], ["O", 0.5058, 0.433, 0.4747], ["Sc", 0.0429, 0.1166, 0.6947], ["Sc", 0.7426, 0.111, 0.1738], ["O", 0.2376, 0.12, 0.4984], ["Ta", 0.4754, 0.1149, 0.9939], ["O", 0.6764, 0.8741, 0.4867], ["O", 0.3306, 0.8895, 0.7611], ["O", 0.6241, 0.282, 0.6681], ["Sc", 0.0365, 0.2542, 0.2042], ["Sc", 0.0998, 0.0486, 0.4069], ["O", 0.2448, 0.59, 0.2819], ["Sc", 0.3176, 0.2358, 0.3804], ["Sc", 0.9463, 0.3718, 0.7555], ["Sc", 0.486, 0.3176, 0.787], ["Ta", 0.2313, 0.0236, 0.1421], ["O", 0.4841, 0.1825, 0.3923], ["Sc", 0.7161, 0.3665, 0.0269], ["O", 0.8648, 0.8027, 0.9244], ["O", 0.0121, 0.9967, 0.5617], ["Sc", 0.0326, 0.78, 0.0224], ["Sc", 0.5976, 0.7284, 0.4215], ["Sc", 0.3324, 0.0218, 0.6229], ["O", 0.997, 0.7038, 0.182], ["Sc", 0.8481, 0.9332, 0.5123], ["O", 0.5076, 0.7478, 0.6029], ["O", 0.2793, 0.8535, 0.5499], ["O", 0.2542, 0.4001, 0.4571], ["O", 0.2073, 0.6785, 0.0163], ["O", 0.4514, 0.8444, 0.3547], ["O", 0.5193, 0.1338, 0.8317], ["O", 0.331, 0.861, 0.1327], ["O", 0.6889, 0.614, 0.5412], ["O", 0.116, 0.9355, 0.0454], ["O", 0.7074, 0.5633, 0.0173], ["O", 0.1192, 0.161, 0.057], ["O", 0.1853, 0.9332, 0.2908], ["O", 0.9971, 0.9956, 0.8254], ["O", 0.909, 0.5744, 0.4035], ["O", 0.2518, 0.6129, 0.7142], ["Sc", 0.0904, 0.5236, 0.3997], ["O", 0.4128, 0.0647, 0.1688], ["O", 0.0613, 0.4246, 0.2443], ["Ta", 0.747, 0.9489, 0.9289], ["Ta", 0.6469, 0.4455, 0.5932], ["O", 0.2134, 0.0946, 0.7479], ["O", 0.1164, 0.4318, 0.7969], ["O", 0.5577, 0.392, 0.9355], ["O", 0.7389, 0.7026, 0.2873], ["O", 0.9761, 0.1754, 0.3558], ["O", 0.8393, 0.4082, 0.8987], ["O", 0.2321, 0.4239, 0.0283], ["O", 0.8742, 0.2324, 0.1061], ["O", 0.0265, 0.2317, 0.8469], ["O", 0.7261, 0.3708, 0.455], ["O", 0.0533, 0.4878, 0.5714], ["Sc", 0.5639, 0.5735, 0.8787], ["Sc", 0.6036, 0.05, 0.4337], ["O", 0.9113, 0.8921, 0.353], ["O", 0.0794, 0.7147, 0.4102], ["O", 0.8428, 0.9918, 0.0658], ["O", 0.8646, 0.7782, 0.6056], ["Sc", 0.2449, 0.7756, 0.3861], ["O", 0.0046, 0.5885, 0.9901], ["Sc", 0.6773, 0.7665, 0.6639], ["Sc", 0.4138, 0.4016, 0.0789], ["Sc", 0.9552, 0.1237, 0.9707], ["Sc", 0.2005, 0.2952, 0.8941], ["O", 0.3196, 0.0271, 0.9759], ["O", 0.3969, 0.3762, 0.2624], ["O", 0.1082, 0.7924, 0.8417], ["O", 0.7195, 0.9196, 0.7561], ["Sc", 0.5926, 0.3229, 0.3364], ["O", 0.9617, 0.6298, 0.7588], ["O", 0.5118, 0.0448, 0.5991], ["Sc", 0.8959, 0.5912, 0.5866], ["Sc", 0.2211, 0.4487, 0.6416], ["O", 0.3292, 0.6322, 0.4982]]}, "structure_after_r2scan": {"lattice_angstrom": [[10.809, 0.08, -0.02], [0.08, 11.399, 0.178], [-0.02, 0.178, 11.218]], "sites_fractional": [["Sc", 0.6259, 0.5996, 0.1683], ["O", 0.4309, 0.6961, 0.8407], ["O", 0.3807, 0.2595, 0.9815], ["Sc", 0.6501, 0.1012, 0.7005], ["Ta", 0.3745, 0.5166, 0.3807], ["O", 0.4637, 0.5697, 0.0521], ["O", 0.5532, 0.7648, 0.1138], ["Ta", 0.3514, 0.7439, 0.6731], ["O", 0.6313, 0.9822, 0.2557], ["O", 0.1996, 0.1572, 0.2603], ["O", 0.5867, 0.9653, 0.0023], ["O", 0.8067, 0.4599, 0.667], ["O", 0.5091, 0.6025, 0.3144], ["O", 0.7529, 0.0868, 0.5443], ["Sc", 0.8464, 0.586, 0.9012], ["Sc", 0.9533, 0.8238, 0.7656], ["Ta", 0.9133, 0.7301, 0.3218], ["O", 0.6114, 0.1935, 0.0764], ["Sc", 0.3837, 0.7249, 0.0135], ["Sc", 0.1301, 0.6054, 0.8573], ["O", 0.3118, 0.3293, 0.7508], ["Sc", 0.1963, 0.9568, 0.8603], ["Sc", 0.8425, 0.2281, 0.4681], ["Ta", 0.4955, 0.897, 0.193], ["O", 0.7121, 0.1823, 0.3323], ["O", 0.9451, 0.2502, 0.616], ["O", 0.6246, 0.413, 0.1824], ["Sc", 0.135, 0.5405, 0.1268], ["O", 0.5291, 0.4857, 0.7172], ["O", 0.7771, 0.1006, 0.8693], ["O", 0.7016, 0.6594, 0.7995], ["O", 0.5034, 0.4303, 0.4782], ["Sc", 0.0434, 0.1152, 0.689], ["Sc", 0.7444, 0.1104, 0.1765], ["O", 0.2334, 0.1184, 0.4943], ["Ta", 0.4753, 0.1178, 0.9937], ["O", 0.6716, 0.8722, 0.4853], ["O", 0.3352, 0.8863, 0.7578], ["O", 0.6281, 0.2826, 0.6694], ["Sc", 0.0354, 0.256, 0.2018], ["Sc", 0.0985, 0.0453, 0.4009], ["O", 0.2386, 0.5894, 0.2837], ["Sc", 0.3079, 0.2411, 0.3821], ["Sc", 0.948, 0.3668, 0.7519], ["Sc", 0.4897, 0.3182, 0.7904], ["Ta", 0.2289, 0.0277, 0.1388], ["O", 0.4782, 0.1861, 0.3937], ["Sc", 0.7242, 0.3637, 0.0292], ["O", 0.8659, 0.8079, 0.9288], ["O", 0.0107, 0.0, 0.5578], ["Sc", 0.039, 0.7817, 0.0259], ["Sc", 0.5974, 0.7266, 0.4207], ["Sc", 0.3308, 0.0159, 0.6165], ["O", 0.9975, 0.704, 0.184], ["Sc", 0.8475, 0.9315, 0.5102], ["O", 0.5043, 0.7479, 0.602], ["O", 0.2728, 0.8513, 0.547], ["O", 0.2495, 0.4038, 0.4619], ["O", 0.2095, 0.6789, 0.0254], ["O", 0.447, 0.8358, 0.3419], ["O", 0.5196, 0.1365, 0.8323], ["O", 0.3345, 0.8671, 0.1169], ["O", 0.687, 0.6136, 0.5435], ["O", 0.108, 0.945, 0.0403], ["O", 0.7139, 0.5572, 0.0207], ["O", 0.1213, 0.1661, 0.0576], ["O", 0.1864, 0.9329, 0.2843], ["O", 0.9997, 0.9938, 0.82], ["O", 0.9042, 0.5806, 0.4084], ["O", 0.2478, 0.6132, 0.7113], ["Sc", 0.0844, 0.5201, 0.4022], ["O", 0.4122, 0.0615, 0.1662], ["O", 0.0575, 0.4215, 0.2495], ["Ta", 0.747, 0.9492, 0.931], ["Ta", 0.6473, 0.4451, 0.5926], ["O", 0.2173, 0.0854, 0.7378], ["O", 0.114, 0.4357, 0.8034], ["O", 0.5626, 0.3934, 0.9358], ["O", 0.737, 0.7069, 0.2875], ["O", 0.9719, 0.1715, 0.349], ["O", 0.8446, 0.4072, 0.8978], ["O", 0.2325, 0.4277, 0.0312], ["O", 0.873, 0.2315, 0.1006], ["O", 0.0323, 0.226, 0.8426], ["O", 0.7288, 0.3699, 0.4559], ["O", 0.05, 0.4884, 0.577], ["Sc", 0.5647, 0.5698, 0.8771], ["Sc", 0.5999, 0.0517, 0.4311], ["O", 0.9128, 0.893, 0.352], ["O", 0.0782, 0.7133, 0.4132], ["O", 0.8431, 0.9944, 0.0664], ["O", 0.8637, 0.7819, 0.6098], ["Sc", 0.2477, 0.7745, 0.3865], ["O", 0.0057, 0.5911, 0.9947], ["Sc", 0.674, 0.7723, 0.6666], ["Sc", 0.4269, 0.4014, 0.0838], ["Sc", 0.9613, 0.1167, 0.9689], ["Sc", 0.2006, 0.3014, 0.9023], ["O", 0.3147, 0.0404, 0.9709], ["O", 0.3929, 0.3799, 0.2671], ["O", 0.1146, 0.7915, 0.8472], ["O", 0.7126, 0.9191, 0.7608], ["Sc", 0.5892, 0.3238, 0.339], ["O", 0.9665, 0.6363, 0.7621], ["O", 0.5121, 0.0436, 0.5972], ["Sc", 0.8949, 0.5974, 0.5921], ["Sc", 0.222, 0.4515, 0.6462], ["O", 0.3311, 0.6322, 0.4951]]}, "run_times": ["r²SCAN and HSE06 on the channel's crystal in our DFT code (8 atoms): 44 s on 16 vCPUs (Intel Xeon).", "melt and quench of the insulator on the channel with PET-MAD, 10 runs (228 atoms): 744 to 1,160 s each on 16 vCPUs (Intel Xeon).", "r²SCAN relaxation of the stack in our DFT code, 10 runs (228 atoms): 250 to 627 s each on 16 vCPUs (Intel Xeon).", "melt, quench and vibrations of the glass with PET-MAD, on its energy's gradient, 6 runs (108 atoms): 2,922 to 3,204 s each on 4 vCPUs (Intel Xeon).", "r²SCAN relaxation of the glass in our DFT code, 6 runs (108 atoms): 87 to 781 s each on 16 vCPUs (AMD EPYC, Intel Xeon).", "levels of the glass in our DFT code, once with HSE06 and twice with dielectric-dependent PBE0, 6 runs (108 atoms): 212 to 793 s each on 16 vCPUs (AMD EPYC, Intel Xeon)."]}